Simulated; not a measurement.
{"formula": "Sc2Ru3Zn", "space_group": "R-3m", "property": "magnetic moments under pressure", "method": {"name": "r²SCAN, from cells of slightly less and more volume with the shape and atoms relaxed, at 0 K", "program": "dft", "known_error": "In our tests of r²SCAN on three strongly magnetic metals, the net moment's fall with pressure was within 12% of the measured one in two of them, but three times too small in YFe₂, and in 29 crystals whose d ln m/d ln V was 1 or more, another meta-GGA found no magnetic order in half, and typically differed by a factor of two in the rest."}, "notes": ["The remaining notes are on the crystal's structure and ground state.", "r²SCAN can give a metal moments that are too large, or that the real one lacks, and can choose the wrong order."], "caution": "The crystal's structure or ground state is in some doubt; see the notes after the results.", "structure": {"cell": {"a": 5.201, "c": 12.475}, "sites": [["Sc", "6c", 0, 0, 0.3771], ["Ru", "9d", 0.5, 0, 0.5], ["Zn", "3a", 0, 0, 0]], "relaxed_in": "r²SCAN", "starting_structure": "a calculated one from the Alexandria database"}, "values": {"log_moment_slope_with_log_volume": 2.27, "hydrostatic_bulk_modulus_GPa": 163}, "ground_state": {"method": "r²SCAN", "program": "dft", "energy_above_hull_meV_per_atom": 60, "magnetic_order": "ferromagnetic"}, "notes_on_the_results": {"notes": ["With 2% less and more volume (steps of 0.02 in ln V), and the shape and atoms relaxed, in the same magnetic order, the pressure changes by +3.40 and −3.11 GPa, which is a bulk modulus of 163 GPa. Each 1% of volume changes a by 0.29% and c by 0.41%.", "The integral of the spin density's size, which is 0.51 μB per atom, changes by −4.50% when squeezed and by +4.59% when stretched, so d ln m/d ln V is 2.27. The net moment changes by −0.042 and +0.043 μB per formula unit.", "The remaining notes are on the crystal's structure and ground state.", "The ground state leaves out spin–orbit coupling, which is strong on Ru, and can change or remove the moments, and with them the order and any gap."]}, "run_times": {"this_property": ["r²SCAN relaxation in a fixed cell, 5 runs (6 atoms, 1,024 k-points, spin-polarised): from 17 s (1 step) to 27 s (3 steps) on 16 vCPUs (Intel Xeon), summing to 1.8 min."]}}